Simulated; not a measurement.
{"film": "amorphous Al₂O₃", "guest": "Ni", "charge": "+1", "method": "Plane-wave PAW DFT in our DFT code, at Γ, in fixed periodic cells with one added atom of the guest. Many starts were proposed by a learned potential, and r²SCAN found every structure here, with a cutoff of 330 eV, coarse grids and a held total spin. Energies are single points at those structures, with a free spin and the program's search for lower electronic states, in r²SCAN, r²SCAN+rVV10 and PBEsol at 570 eV, and in HSE06 and DD-PBE0 at 510 eV. (The cutoffs are smooth, and the program's warnings quote their upper ends, 10% higher.) Another method may prefer another site, spin or path than r²SCAN's. DD-PBE0 is PBE0 with 1/ε∞ of exact exchange, here 0.36. A full shell with a wide gap was tested for a magnetic state only in r²SCAN. There is no spin–orbit coupling, and no thermal or zero-point term. A cell's highest filled and lowest empty Kohn–Sham levels are given where they lie at the guest, shifted for its images, which can put them outside the gap.", "cells": "The film is modelled by 6 periodic cells, with no surface, which were chosen from 8 for a low energy and a wide gap. First the learned potential PET-MAD-S 1.6 quenched them from the melt at a median rate of about 60 K/ps, with springs to keep hot anions from pairing. r²SCAN, in an earlier build of our DFT code, then aged each by keeping whichever of over 100 local disturbances lowered it, and r²SCAN+rVV10 relaxed it to zero stress. This record uses 4 of them.", "check_against_measurements": "This film and charge haven't been checked. In the method's main check, which it missed, singly charged ions' barriers in SiO₂ and As₂Se₃ were about a quarter too low. Six looser comparisons were from 56% too low to 31% too high, and four disputed or doubtful measurements were missed by factors of 2 to 9.", "known_errors": "Cells' barriers scatter by a median 21% of their mean. A missed chain leaves a barrier too high, and a missed site too low. Searched twice as hard from another seed, 11 barriers under 2.8 eV moved by a mean of 7% (37% at worst). Higher ones are usually too high: 11 moved by a mean of 12% (39% at worst), mostly downwards. The RPA, at r²SCAN's structures, differed from 113 full shells' barriers by a mean of 4%, and VASP's r²SCAN from 14 barriers by 1%. In cells four times as large, 9 barriers at charge +1 moved by a mean of 1.4%, and 3 other saddles weren't found again. Real films have rarer and deeper traps, and other defects, than a few small cells do.", "film_alone": {"atoms_in_a_cell": {"Al": 44, "O": 66}, "density_g_per_cm3": 3.18, "r²SCAN_permittivity_at_Γ_as_a_median_of_three_cells": {"static": 7.99, "optical": 2.79}, "gap_at_Γ_eV": {"r²SCAN": 4.46, "r²SCAN+rVV10": 4.38, "PBEsol": 3.7, "HSE06": 5.53, "DD-PBE0": 7.41}}, "definitions": "A cell's barrier is the highest top on the lowest chain of hops found that takes the guest from its lowest site to a site at least 10 Å away, and counts from the lowest site. The search, in r²SCAN, pulled the guest from the low sites in many directions, ran elastic bands between some of them, converged the saddles that mattered, and relaxed to both sides of each. The other methods were run only at the first site and r²SCAN's one or two highest tops, so they can miss their own highest. It's that atom's own barrier, with no field and no other defect. The charge is the whole cell's, and the barrier has no correction for its images. The film's strain energy is that of its atoms as they stand, with the guest taken away, over the untouched film. Its lasting change compares the last site with the first, each emptied and relaxed. Two of the film's atoms count as bonded up to 0.33 Å over their covalent radii's sum, unless both are Si, Ge, B or P and they share two or more N, O or C neighbours. A bond is listed as broken or made only if their distance also changes by over 0.5 Å, and a metal's contacts with metals, Si or Ge aren't listed.", "this_charge's_mean_energy_over_the_stablest_at_mid-gap_eV": {"r²SCAN": 0.46, "HSE06": 0.9}, "methods_spread_percent_of_r²SCAN's": 12, "methods_agree_on_the_cells'_order": true, "by_cell": {"cell 1": {"search": "184 pulls and 13 bands met 90 sites and 17 converged saddles, in 6,183 force calls, of which the last 3,973 gained little or nothing.", "r²SCAN": {"lowest_site": {"film's_bonds_changed": "none", "neighbours_Å": "O 1.92, O 1.96, O 2.10, O 2.19, Al 2.37", "guest's_Bader_charge_e": 0.6, "cell's_moment_μB": 1.0, "guest's_Hirshfeld_moment_μB": 0.96, "highest_filled_level": {"over_the_film's_valence_edge_eV": 1.19, "share_on_the_guest": 0.86}, "lowest_empty_level": {"over_the_film's_valence_edge_eV": 3.94, "share_on_the_guest": 0.47}, "film's_strain_energy_eV": 1.15, "atoms_within_3.6_Å_of_the_guest_xyz": "O -1.64 0.44 0.89; O 1.83 -0.50 -0.45; O 1.04 1.81 0.28; O -0.44 -2.08 -0.52; Al 0.00 -0.31 2.35; Al 1.40 -2.21 -0.62; Al 2.56 0.89 0.37; O -1.20 2.27 -1.11; Al 0.61 2.53 -1.28; O 0.60 1.31 -2.55; O -2.10 -0.14 -2.05; Al -2.07 2.16 0.68; Al -1.77 -1.94 -1.69; O -0.84 -1.97 2.31; Al -3.18 -0.40 0.56; O 0.65 1.45 2.84; Al -1.19 1.21 -2.82; Al -0.57 -3.13 0.99; O 1.66 -0.88 2.77; O 1.33 -2.94 0.98; Al 0.73 2.98 1.80"}, "highest_top": {"distance_from_the_lowest_site_Å": 7.1, "film's_bonds_changed_since_then": {"made": {"Al–O": 2}}, "neighbours_Å": "O 1.96, O 1.97, O 1.98, Al 2.17, O 2.31, Al 2.32", "guest's_Bader_charge_e": 0.52, "cell's_moment_μB": 1.0, "guest's_Hirshfeld_moment_μB": 0.87, "highest_filled_level": {"over_the_film's_valence_edge_eV": 1.17, "share_on_the_guest": 0.87}, "lowest_empty_level": {"over_the_film's_valence_edge_eV": 3.41, "share_on_the_guest": 0.73}, "film's_strain_energy_eV": 1.81, "atoms_within_3.6_Å_of_the_guest_xyz": "O -0.75 0.86 -1.59; O -0.18 1.71 0.95; O 0.04 -0.92 1.76; Al -0.96 -1.03 -1.65; O 1.10 -1.21 -1.63; Al 1.07 0.67 1.94; Al -0.10 2.50 -0.69; O 2.44 -0.27 0.86; O -1.05 -2.50 -0.59; Al 2.25 -1.64 -0.31; Al -0.17 -2.83 1.20; Al -1.51 -1.04 2.80; O -2.84 -0.53 -1.86; Al -2.48 1.43 -1.91; O 1.57 -3.07 0.47; O -1.99 -2.33 1.75; O 2.25 2.03 1.88; O 0.19 1.19 3.39"}, "hops": [{"top_eV": 1.85, "neighbours_at_the_top_Å": "O 2.01, O 2.01, O 2.05, Al 2.24, Al 2.29, O 2.33, O 2.36", "next_site_eV": 0.74, "neighbours_there_Å": "O 2.00, O 2.06, O 2.15, O 2.35, Al 2.48", "guest_moves_Å": 6.1, "film's_largest_move_Å": 0.5, "lesser_sites_passed": 4}, {"top_eV": 2.78, "neighbours_at_the_top_Å": "O 1.96, O 1.97, O 1.98, Al 2.17, O 2.31, Al 2.32", "next_site_eV": 0.87, "neighbours_there_Å": "O 1.97, O 2.06, O 2.43", "guest_moves_Å": 4.9, "film's_largest_move_Å": 0.5, "lesser_sites_passed": 2}, {"top_eV": 1.15, "neighbours_at_the_top_Å": "O 1.98, O 2.20, O 2.41", "next_site_eV": 0.52, "neighbours_there_Å": "O 2.00, O 2.12, O 2.13", "guest_moves_Å": 0.9, "film's_largest_move_Å": 0.4, "lesser_sites_passed": 2}], "film's_bonds_changed_at_the_end": "none", "lasting_change_in_the_film_eV": 0.0}}, "cell 2": {"search": "5 paths that a learned potential proposed, 702 pulls and 35 bands met 172 sites and 44 converged saddles, in 17,138 force calls, of which the last 3,662 gained little or nothing. It had gone on from a lower site that was found after it first ended.", "r²SCAN": {"lowest_site": {"film's_bonds_changed": {"broken": {"Al–O": 7}, "made": {"Al–O": 5}}, "neighbours_Å": "O 1.98, O 2.01, O 2.17, O 2.19, O 2.24", "guest's_Bader_charge_e": 0.69, "cell's_moment_μB": 1.0, "guest's_Hirshfeld_moment_μB": 1.03, "highest_filled_level": {"over_the_film's_valence_edge_eV": 2.52, "share_on_the_guest": 0.75}, "film's_strain_energy_eV": 0.82, "atoms_within_3.6_Å_of_the_guest_xyz": "O 1.55 -1.13 0.49; O 0.87 1.30 -1.26; O -1.55 -0.99 1.15; O -1.84 0.71 -0.97; O 0.53 1.51 1.57; Al 1.02 -0.40 -2.37; Al -0.71 1.67 -1.95; Al -2.79 0.14 0.52; Al 0.83 -2.60 0.99; Al -0.94 1.66 2.45; O -0.52 -3.08 -0.06; O 2.72 -0.05 -1.68; Al 3.18 -0.70 0.05; O -2.44 1.63 1.46; Al 2.16 2.00 1.45; O -0.41 0.42 -3.23; O 0.80 -2.23 -2.30; Al -1.33 -1.34 2.86; Al -2.23 -2.58 0.30; Al -2.67 -0.46 -2.13; O 0.19 -2.35 2.64; O -3.20 -1.42 -0.72; Al 2.58 2.03 -1.44"}, "highest_top": {"distance_from_the_lowest_site_Å": 4.3, "film's_bonds_changed_since_then": {"broken": {"Al–O": 4}, "made": {"Al–O": 4}}, "neighbours_Å": "O 1.95, O 1.99, O 2.23, Al 2.80", "guest's_Bader_charge_e": 0.64, "cell's_moment_μB": 1.0, "guest's_Hirshfeld_moment_μB": 0.92, "highest_filled_level": {"over_the_film's_valence_edge_eV": 1.3, "share_on_the_guest": 0.84}, "lowest_empty_level": {"over_the_film's_valence_edge_eV": 3.04, "share_on_the_guest": 0.74}, "film's_strain_energy_eV": 1.67, "atoms_within_3.6_Å_of_the_guest_xyz": "O -0.69 -0.57 1.73; O 0.79 0.23 -1.81; O -1.75 0.98 -0.99; O 1.81 1.88 0.14; O 2.23 -0.50 1.43; Al -0.93 0.36 -2.52; Al 0.40 2.54 1.13; Al 1.13 2.11 -1.53; Al 0.91 -0.51 2.65; Al -2.74 -0.61 -0.62; Al 2.00 -1.08 -1.87; O -1.25 2.23 1.49; Al -2.02 0.80 2.01; O -1.79 -1.22 -2.08; Al -1.20 -2.37 1.45; O 1.94 -2.34 -0.61; O 1.23 1.58 2.57; O -2.48 -2.15 0.31; O 0.00 3.26 -0.64; O -3.32 0.22 0.98; Al -1.70 2.85 -1.24; O -0.48 2.20 -2.77; Al 2.87 1.48 1.56"}, "hops": [{"top_eV": 2.52, "neighbours_at_the_top_Å": "O 1.89, O 1.94, O 1.96, Al 2.32, O 2.36, Al 2.37, O 2.48", "next_site_eV": 1.62, "neighbours_there_Å": "O 1.95, O 2.02, O 2.27, Al 2.73", "guest_moves_Å": 4.3, "film's_largest_move_Å": 1.4, "lesser_sites_passed": 2}, {"top_eV": 2.52, "neighbours_at_the_top_Å": "O 1.95, O 1.99, O 2.23, Al 2.80", "next_site_eV": 1.47, "neighbours_there_Å": "O 1.96, O 1.96, O 2.21, Al 2.90", "guest_moves_Å": 0.4, "film's_largest_move_Å": 2.0}, {"top_eV": 1.69, "neighbours_at_the_top_Å": "O 2.04, O 2.10, O 2.28, O 2.36, Al 2.44", "next_site_eV": 0.74, "neighbours_there_Å": "O 1.99, O 2.05, O 2.12, Al 2.94", "guest_moves_Å": 2.7, "film's_largest_move_Å": 0.2, "lesser_sites_passed": 1}, {"top_eV": 2.04, "neighbours_at_the_top_Å": "O 1.96, O 1.97, O 2.05, O 2.14, O 2.37, Al 2.45, Al 2.53", "next_site_eV": 1.62, "neighbours_there_Å": "O 1.94, O 1.96, O 2.16, O 2.17, Al 2.53", "guest_moves_Å": 3.8, "film's_largest_move_Å": 0.5, "lesser_sites_passed": 2}, {"top_eV": 2.02, "neighbours_at_the_top_Å": "O 2.01, O 2.08, O 2.15, O 2.32, Al 2.43", "next_site_eV": 0.76, "neighbours_there_Å": "O 1.97, O 2.01, O 2.05, O 2.11, Al 2.49", "guest_moves_Å": 2.9, "film's_largest_move_Å": 0.5, "lesser_sites_passed": 1}, {"top_eV": 2.06, "neighbours_at_the_top_Å": "O 1.84, O 1.94, O 2.17, Al 2.37, O 2.42", "next_site_eV": 0.88, "neighbours_there_Å": "O 2.01, O 2.02, O 2.05, O 2.05", "guest_moves_Å": 3.7, "film's_largest_move_Å": 0.6}], "film's_bonds_changed_at_the_end": {"broken": {"Al–O": 5}, "made": {"Al–O": 8}}, "lasting_change_in_the_film_eV": 0.0}}, "cell 3": {"search": "704 pulls and 28 bands met 179 sites and 47 converged saddles, in 17,518 force calls, of which the last 4,032 gained little or nothing. It had gone on from a lower site that was found after it first ended.", "r²SCAN": {"lowest_site": {"film's_bonds_changed": {"broken": {"Al–O": 9}, "made": {"Al–O": 11}}, "neighbours_Å": "O 2.03, O 2.05, O 2.09, O 2.30", "guest's_Bader_charge_e": 0.74, "cell's_moment_μB": 1.0, "guest's_Hirshfeld_moment_μB": 0.98, "highest_filled_level": {"over_the_film's_valence_edge_eV": 3.41, "share_on_the_guest": 0.82}, "film's_strain_energy_eV": 0.65, "atoms_within_3.6_Å_of_the_guest_xyz": "O 1.38 -0.10 1.49; O -1.52 -0.65 -1.22; O 1.12 -0.82 -1.56; O -0.34 1.99 -1.10; O -1.34 1.42 1.68; Al 0.91 -1.76 1.87; Al -0.47 -0.95 -2.59; O 0.17 -2.81 0.62; O -0.89 -1.30 2.43; Al -0.84 2.79 0.46; Al 0.81 -2.81 -1.05; Al 2.96 0.37 0.87; Al 1.47 2.57 -1.08; Al -2.98 -1.09 -0.48; Al -0.98 0.34 3.07; O 2.90 1.48 -0.47; O 1.01 3.10 0.54; Al 2.22 -0.12 -2.76; O -0.58 0.67 -3.45"}, "highest_top": {"distance_from_the_lowest_site_Å": 8.7, "film's_bonds_changed_since_then": "none", "neighbours_Å": "O 1.88, O 1.91, O 2.00, O 2.48", "guest's_Bader_charge_e": 0.58, "cell's_moment_μB": 1.0, "guest's_Hirshfeld_moment_μB": 0.86, "highest_filled_level": {"over_the_film's_valence_edge_eV": 1.99, "share_on_the_guest": 0.87}, "lowest_empty_level": {"over_the_film's_valence_edge_eV": 3.54, "share_on_the_guest": 0.67}, "film's_strain_energy_eV": 0.9, "atoms_within_3.6_Å_of_the_guest_xyz": "O 1.55 -0.64 0.85; O -0.72 1.28 -1.23; O -1.82 -0.36 0.76; Al -2.13 1.12 -0.26; Al 2.14 -0.67 -0.91; O 0.94 -0.66 -2.19; Al -0.94 -0.36 2.31; Al 0.65 1.15 -2.35; O 0.31 0.78 2.70; O 2.24 1.22 -1.35; Al 1.27 -2.49 1.14; Al 2.16 0.38 2.21; O 1.71 -2.56 -0.56; O -0.01 -1.93 2.63; O -1.81 -1.09 -2.67"}, "hops": [{"top_eV": 0.7, "neighbours_at_the_top_Å": "O 1.88, O 1.93, O 2.08", "next_site_eV": 0.49, "neighbours_there_Å": "O 1.95, O 1.98, O 2.12, O 2.22, Al 2.46", "guest_moves_Å": 2.5, "film's_largest_move_Å": 0.3, "lesser_sites_passed": 2}, {"top_eV": 1.67, "neighbours_at_the_top_Å": "O 1.94, O 1.96, O 2.03, O 2.41", "next_site_eV": 0.81, "neighbours_there_Å": "O 1.92, O 1.97, O 2.07, O 2.46, Al 2.72", "guest_moves_Å": 0.3, "film's_largest_move_Å": 1.7}, {"top_eV": 1.46, "neighbours_at_the_top_Å": "O 1.89, O 2.08, O 2.09", "next_site_eV": 0.92, "neighbours_there_Å": "O 1.97, O 2.04, O 2.12, O 2.45, Al 2.77", "guest_moves_Å": 2.5, "film's_largest_move_Å": 0.5}, {"top_eV": 1.45, "neighbours_at_the_top_Å": "O 1.88, O 1.91", "next_site_eV": 0.93, "neighbours_there_Å": "O 2.03, O 2.07, O 2.12, Al 2.46, O 2.47", "guest_moves_Å": 3.4, "film's_largest_move_Å": 0.5, "lesser_sites_passed": 5}, {"top_eV": 1.72, "neighbours_at_the_top_Å": "O 2.01, O 2.06, O 2.09, Al 2.44, O 2.47", "next_site_eV": 0.71, "neighbours_there_Å": "O 1.98, O 2.05, O 2.06, Al 2.42, O 2.49", "guest_moves_Å": 0.1, "film's_largest_move_Å": 1.6, "lesser_sites_passed": 1}, {"top_eV": 1.83, "neighbours_at_the_top_Å": "O 1.88, O 1.91, O 2.00, O 2.48", "next_site_eV": 0.0, "neighbours_there_Å": "O 2.03, O 2.05, O 2.09, O 2.30", "guest_moves_Å": 4.2, "film's_largest_move_Å": 0.7}], "film's_bonds_changed_at_the_end": "none", "lasting_change_in_the_film_eV": 0.0}}, "cell 4": {"search": "4 paths that a learned potential proposed, 758 pulls and 23 bands met 192 sites and 72 converged saddles, in 19,786 force calls, of which the last 3,998 gained little or nothing.", "r²SCAN": {"lowest_site": {"film's_bonds_changed": {"broken": {"Al–O": 5}, "made": {"Al–O": 4}}, "neighbours_Å": "O 1.90, O 1.93, O 2.08, O 2.20", "guest's_Bader_charge_e": 0.63, "cell's_moment_μB": 1.0, "guest's_Hirshfeld_moment_μB": 0.9, "highest_filled_level": {"over_the_film's_valence_edge_eV": 2.03, "share_on_the_guest": 0.88}, "film's_strain_energy_eV": 0.81, "atoms_within_3.6_Å_of_the_guest_xyz": "O -0.34 -1.87 0.09; O 0.80 1.70 -0.43; O -1.96 0.23 0.66; O 2.06 -0.55 -0.55; Al 1.24 1.97 1.24; Al 2.01 0.99 -1.52; Al 1.40 -2.34 -0.24; Al -2.57 0.26 -1.07; Al -1.56 1.18 2.15; Al -2.02 -2.06 0.44; O 0.65 0.31 -2.88; O 0.11 1.64 2.52; O -1.77 1.83 -1.64; O -1.71 -0.39 -2.51; Al -0.24 -1.36 -2.74; Al 2.93 -0.59 1.03; O 2.48 0.84 1.98; O 2.18 -2.17 1.41; O 1.16 -2.37 -2.13; Al -1.01 1.20 -3.16"}, "highest_top": {"distance_from_the_lowest_site_Å": 9.6, "film's_bonds_changed_since_then": {"broken": {"Al–O": 3}, "made": {"Al–O": 4}}, "neighbours_Å": "O 1.89, O 1.98, O 2.17, O 2.23, Al 2.40", "guest's_Bader_charge_e": 0.65, "cell's_moment_μB": 1.0, "guest's_Hirshfeld_moment_μB": 0.91, "highest_filled_level": {"over_the_film's_valence_edge_eV": 2.44, "share_on_the_guest": 0.87}, "film's_strain_energy_eV": 2.3, "atoms_within_3.6_Å_of_the_guest_xyz": "O -1.72 0.63 0.46; O 1.43 -0.47 -1.29; O 0.00 1.77 -1.25; O -0.13 -2.06 0.84; Al 1.06 -2.07 -0.60; Al 0.34 0.58 -2.54; Al -1.31 2.29 0.06; O 1.51 0.47 2.12; Al -2.55 0.09 1.90; O -1.03 -0.37 -3.02; O 0.14 3.29 0.62; Al 1.31 2.95 -0.90; Al 0.24 0.42 3.34; O 0.12 -2.88 -1.79; O -1.30 1.15 2.96; O -2.43 -2.21 -1.10; Al -1.72 -2.99 0.44; Al 2.47 1.93 1.65; O 2.71 2.34 0.02; Al -1.35 -2.07 -2.59"}, "hops": [{"top_eV": 1.02, "neighbours_at_the_top_Å": "O 1.93, O 2.08, O 2.31", "next_site_eV": 0.48, "neighbours_there_Å": "O 2.01, O 2.01, O 2.06, O 2.10, Al 2.52", "guest_moves_Å": 2.8, "film's_largest_move_Å": 0.3, "lesser_sites_passed": 2}, {"top_eV": 0.79, "neighbours_at_the_top_Å": "O 1.99, O 2.01, O 2.05, O 2.11, Al 2.51", "next_site_eV": 0.29, "neighbours_there_Å": "O 1.98, O 2.02, O 2.03, O 2.14, Al 2.49", "guest_moves_Å": 0.1, "film's_largest_move_Å": 1.1}, {"top_eV": 1.34, "neighbours_at_the_top_Å": "O 1.94, O 1.97, O 2.05, Al 2.33, O 2.45", "next_site_eV": 0.33, "neighbours_there_Å": "O 1.95, O 1.97, O 1.99, O 2.40, Al 2.71", "guest_moves_Å": 3.4, "film's_largest_move_Å": 0.8, "lesser_sites_passed": 1}, {"top_eV": 0.84, "neighbours_at_the_top_Å": "O 1.90, O 1.97, O 1.97", "next_site_eV": 0.57, "neighbours_there_Å": "O 1.88, O 1.90, O 2.03", "guest_moves_Å": 1.3, "film's_largest_move_Å": 0.3}, {"top_eV": 0.95, "neighbours_at_the_top_Å": "O 1.84, O 1.87, O 2.47", "next_site_eV": 0.61, "neighbours_there_Å": "O 1.94, O 1.96, O 2.02, O 2.36", "guest_moves_Å": 2.5, "film's_largest_move_Å": 0.6, "lesser_sites_passed": 2}, {"top_eV": 2.15, "neighbours_at_the_top_Å": "O 1.89, O 1.98, O 2.17, O 2.23, Al 2.40", "next_site_eV": 0.97, "neighbours_there_Å": "O 1.85, O 1.98, O 2.03", "guest_moves_Å": 3.3, "film's_largest_move_Å": 2.0, "lesser_sites_passed": 7}], "film's_bonds_changed_at_the_end": {"broken": {"Al–O": 3}, "made": {"Al–O": 5}}, "lasting_change_in_the_film_eV": 0.25}}}, "doubts": ["Some of these results are doubtful; see the notes after them."], "notes_on_the_results": {"doubts": ["In the single step over the highest top in cell 2, one of the film's atoms moves 2.0 Å, and the guest only 0.4 Å. That may be what frees the guest, or a lower chain may avoid it.", "In cell 4 a clearly lower chain also goes 10 Å, but was followed only as far as a shallow site, so the barrier may be too high.", "In the single step over the highest top in cell 4, one of the film's atoms moves 1.4 Å, and the guest only 0.1 Å. That may be what frees the guest, or a lower chain may avoid it."]}, "run_times": ["further relaxations at one charge, in r²SCAN at the searches' cutoff, in our DFT code, 4 runs (111 atoms): 1,473 to 2,881 s each on 16 vCPUs (Intel Xeon).", "a stretch of the search for hops, in r²SCAN at the searches' cutoff, in our DFT code, 13 runs (111 atoms): 1,443 to 8,007 s each on 16 vCPUs (AMD EPYC, Intel Xeon).", "bands that could complete a lower chain, in r²SCAN at the searches' cutoff, in our DFT code, 7 runs (111 atoms): 35 to 74 s each on one H100.", "single points in r²SCAN, with the search for lower states, in our DFT code, 16 runs (110 to 111 atoms): 36 to 641 s each on 8 vCPUs (AMD EPYC, AMD EPYC 9755, Intel Xeon).", "single points in r²SCAN, then r²SCAN+rVV10, then PBEsol, with the search for lower states, in our DFT code, 10 runs (111 atoms): 125 to 356 s each on 8 vCPUs (AMD EPYC, AMD EPYC 9755, Intel Xeon).", "single points in HSE06, then DD-PBE0, with the search for lower states, in our DFT code, 3 runs (111 atoms): 472 to 997 s each on 16 vCPUs (AMD EPYC, Intel Xeon).", "relaxations of the film with the guest taken out, in r²SCAN at the searches' cutoff, in our DFT code, 6 runs (110 atoms): 82 to 275 s each on 4 vCPUs (AMD EPYC 9755, Intel Xeon).", "a stretch of the search for hops, in r²SCAN at the searches' cutoff, in our DFT code, 6 runs (111 atoms): 618 to 1,752 s each on one H100.", "searches for saddles and their ends with a learned potential, and not DFT, 4 runs (111 atoms): 193 to 359 s each on one shared H100.", "saddles from proposed paths, in r²SCAN at the searches' cutoff, in our DFT code (111 atoms): 137 s on one H100.", "single points in HSE06, then DD-PBE0, with the search for lower states, in our DFT code, 7 runs (111 atoms): 25 to 36 s each on one H100.", "saddles from proposed paths, in r²SCAN at the searches' cutoff, in our DFT code (111 atoms): 1,816 s on 16 vCPUs (Intel Xeon)."]}